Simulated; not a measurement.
{"formula": "BiCuOSe", "space_group": "P4/nmm", "property": "relaxed structure and ground state", "method": {"name": "vdW-DF2", "program": "VASP 6.6.1", "in_general": "The crystal is relaxed with density functional theory in VASP, a plane-wave PAW code, using vdW-DF2, a nonlocal van der Waals functional, with spin. DFT starts from a learned potential's guess (PET-MAD or PET-OMat) where that lies near the starting structure, and from the starting structure too where the guess goes far. A few collinear magnetic orders are tried wherever a moment survives, and the relaxation keeps the starting symmetry unless such an order lowers it. All this is at 0 K, for perfectly ordered crystals, without zero-point energy, spin–orbit coupling or a Hubbard U. VASP gives the energies, forces and stresses, and our own optimiser moves the atoms and the cell, with the stress corrected for the finite cutoff."}, "values": {"volume_Å3_per_atom": 19.76, "density_g_per_cm3": 7.72, "formation_energy_eV_per_atom": -0.693, "band_gap_eV": 0.0, "magnetic_order": "none"}, "structure": {"origin_choice": 2, "cell": {"a": 4.066, "c": 9.562}, "sites": [["Bi", "2c", 0.25, 0.25, 0.3661], ["Cu", "2a", 0.75, 0.25, 0], ["O", "2b", 0.75, 0.25, 0.5], ["Se", "2c", 0.25, 0.25, 0.8253]], "relaxed_in": "vdW-DF2", "starting_structure": "a calculated one from the Materials Project", "before_relaxation": {"space_group": "P4/nmm", "origin_choice": 2, "cell": {"a": 3.95, "c": 9.068}, "sites": [["Bi", "2c", 0.25, 0.25, 0.3602], ["Cu", "2a", 0.75, 0.25, 0], ["O", "2b", 0.75, 0.25, 0.5], ["Se", "2c", 0.25, 0.25, 0.8272]]}}, "notes_on_the_results": {"notes": ["Relaxed BiCuOSe: space group P4/nmm, 8 atoms in the primitive cell, 19.76 Å³ per atom, 7.72 g/cm³", "Neighbours: Bi has 4 O at 2.40 Å and 4 Se at 3.41 Å. Cu has 4 Se at 2.63 Å and 4 Cu at 2.87 Å [CuSe₄ tetrahedron, angles 101 to 114°]. O has 4 Bi at 2.40 Å. Se has 4 Cu at 2.63 Å and 4 Bi at 3.41 Å. The shortest Bi–Bi distance is 3.85 Å.", "The strongest bonds, judged by their lengths, form layers, but the longer bonds between those, of which the shortest is Bi–Se at 3.41 Å, add up to enough for the network to count as three-dimensional. They wouldn't if all were about 0.1 Å longer, so calling it three-dimensional says little about how firmly the layers hold.", "Formation energy: −0.693 eV per atom, from rhombohedral Bi (space group R-3m), fcc Cu (space group Fm-3m), O₂ molecules and trigonal Se (space group P3_121).", "Magnetism: no moments. No lower state came from starting with parallel spins.", "Band gap (vdW-DF2): none, or under 0.05 eV, as the valence and conduction bands touch or nearly do. They are at most 0.04 eV apart, and the search goes no further. The density of states at the Fermi level, averaged over about 0.1 eV, is 0.02 per eV per atom."]}, "run_times": {"this_calculation": ["VASP, vdW-DF2 single point, 3 runs (8 atoms, light settings): from 33 s (144 k-points) to 75 s (144 k-points, spin-polarised) on 16 vCPUs, summing to 2.4 min.", "The learned potential PET-OMat, finite-difference Hessian to precondition DFT's relaxation, 3 runs (8 atoms): 8 to 9 s each on 4 vCPUs (Intel Xeon), summing to 25 s.", "VASP, vdW-DF2 relaxation, 3 runs (8 atoms): from 2.0 min (64 k-points, 5 steps) to 2.8 min (294 k-points, 3 steps) on 16 vCPUs, summing to 6.9 min.", "VASP, vdW-DF2 single point with band energies (8 atoms, 294 k-points, bands at 329 k-points): 3.4 min on 16 vCPUs (Intel Xeon).", "Together these used 3.4 vCPU-hours."]}}